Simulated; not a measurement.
{"formula": "C13H19N3S2", "space_group": "P-1", "property": "electric field gradients and quadrupole couplings", "method": {"name": "r²SCAN+rVV10", "program": "dft", "known_error": "In our tests on 74 crystals, 83 quadrupole couplings of various elements lay typically 10% from the measured ones, and within 25% four times in five, though small ones can be far off."}, "notes": ["The gradients are for atoms at rest. Vzz is the tensor's principal value of largest size. A coupling is the size of eQVzz/h, for the isotope's tabulated quadrupole moment Q (Stone, IAEA, INDC(NDS)-0833, 2021). A site's number counts its element's sites in the structure's order.", "Our tests had no ²H, and no ¹⁴N in a molecule. Where water or a CH₃, NH₃ or NH₄ group turns, a measured coupling is an average, and can be far smaller.", "The remaining notes are on the crystal's structure and ground state.", "In a crystal of molecules, the gap in r²SCAN+rVV10 was typically 35 to 45% narrower than by G₀W₀ in our tests."], "caution": "Some of these results are doubtful; see the notes after them.", "values": {"sites": {"C1": {"Vzz_1e21_V_per_m2": 3.08, "asymmetry": 0.14}, "C2": {"Vzz_1e21_V_per_m2": 1.86, "asymmetry": 0.5}, "C3": {"Vzz_1e21_V_per_m2": 2.73, "asymmetry": 0.52}, "C4": {"Vzz_1e21_V_per_m2": 0.59, "asymmetry": 0.18}, "C5": {"Vzz_1e21_V_per_m2": 1.55, "asymmetry": 0.56}, "C6": {"Vzz_1e21_V_per_m2": 2.96, "asymmetry": 0.33}, "C7": {"Vzz_1e21_V_per_m2": -2.7, "asymmetry": 0.85}, "C8": {"Vzz_1e21_V_per_m2": 2.66, "asymmetry": 0.18}, "C9": {"Vzz_1e21_V_per_m2": 2.0, "asymmetry": 0.62}, "C10": {"Vzz_1e21_V_per_m2": 3.09, "asymmetry": 0.2}, "C11": {"Vzz_1e21_V_per_m2": 1.62, "asymmetry": 0.56}, "C12": {"Vzz_1e21_V_per_m2": 0.52, "asymmetry": 0.48}, "C13": {"Vzz_1e21_V_per_m2": 2.94, "asymmetry": 0.32}, "H1": {"Vzz_1e21_V_per_m2": 2.75, "asymmetry": 0.22, "isotope": "2H", "quadrupole_coupling_size_MHz": 0.19, "highest_NQR_line_MHz": 0.153}, "H2": {"Vzz_1e21_V_per_m2": 2.69, "asymmetry": 0.06, "isotope": "2H", "quadrupole_coupling_size_MHz": 0.186, "highest_NQR_line_MHz": 0.142}, "H3": {"Vzz_1e21_V_per_m2": 2.94, "asymmetry": 0.1, "isotope": "2H", "quadrupole_coupling_size_MHz": 0.203, "highest_NQR_line_MHz": 0.157}, "H4": {"Vzz_1e21_V_per_m2": 2.76, "asymmetry": 0.02, "isotope": "2H", "quadrupole_coupling_size_MHz": 0.191, "highest_NQR_line_MHz": 0.144}, "H5": {"Vzz_1e21_V_per_m2": 2.79, "asymmetry": 0.03, "isotope": "2H", "quadrupole_coupling_size_MHz": 0.193, "highest_NQR_line_MHz": 0.146}, "H6": {"Vzz_1e21_V_per_m2": 2.88, "asymmetry": 0.05, "isotope": "2H", "quadrupole_coupling_size_MHz": 0.199, "highest_NQR_line_MHz": 0.152}, "H7": {"Vzz_1e21_V_per_m2": 2.81, "asymmetry": 0.05, "isotope": "2H", "quadrupole_coupling_size_MHz": 0.194, "highest_NQR_line_MHz": 0.148}, "H8": {"Vzz_1e21_V_per_m2": 2.62, "asymmetry": 0.09, "isotope": "2H", "quadrupole_coupling_size_MHz": 0.181, "highest_NQR_line_MHz": 0.14}, "H9": {"Vzz_1e21_V_per_m2": 2.66, "asymmetry": 0.09, "isotope": "2H", "quadrupole_coupling_size_MHz": 0.184, "highest_NQR_line_MHz": 0.142}, "H10": {"Vzz_1e21_V_per_m2": 2.77, "asymmetry": 0.03, "isotope": "2H", "quadrupole_coupling_size_MHz": 0.192, "highest_NQR_line_MHz": 0.145}, "H11": {"Vzz_1e21_V_per_m2": 2.74, "asymmetry": 0.03, "isotope": "2H", "quadrupole_coupling_size_MHz": 0.189, "highest_NQR_line_MHz": 0.144}, "H12": {"Vzz_1e21_V_per_m2": 2.79, "asymmetry": 0.04, "isotope": "2H", "quadrupole_coupling_size_MHz": 0.193, "highest_NQR_line_MHz": 0.147}, "H13": {"Vzz_1e21_V_per_m2": 2.85, "asymmetry": 0.01, "isotope": "2H", "quadrupole_coupling_size_MHz": 0.197, "highest_NQR_line_MHz": 0.148}, "H14": {"Vzz_1e21_V_per_m2": 2.71, "asymmetry": 0.05, "isotope": "2H", "quadrupole_coupling_size_MHz": 0.187, "highest_NQR_line_MHz": 0.143}, "H15": {"Vzz_1e21_V_per_m2": 2.82, "asymmetry": 0.07, "isotope": "2H", "quadrupole_coupling_size_MHz": 0.195, "highest_NQR_line_MHz": 0.15}, "H16": {"Vzz_1e21_V_per_m2": 2.77, "asymmetry": 0.03, "isotope": "2H", "quadrupole_coupling_size_MHz": 0.192, "highest_NQR_line_MHz": 0.145}, "H17": {"Vzz_1e21_V_per_m2": 2.67, "asymmetry": 0.07, "isotope": "2H", "quadrupole_coupling_size_MHz": 0.185, "highest_NQR_line_MHz": 0.142}, "H18": {"Vzz_1e21_V_per_m2": 2.82, "asymmetry": 0.02, "isotope": "2H", "quadrupole_coupling_size_MHz": 0.195, "highest_NQR_line_MHz": 0.147}, "H19": {"Vzz_1e21_V_per_m2": 2.94, "asymmetry": 0.1, "isotope": "2H", "quadrupole_coupling_size_MHz": 0.203, "highest_NQR_line_MHz": 0.157}, "N1": {"Vzz_1e21_V_per_m2": -9.32, "asymmetry": 0.73, "Vzz_axis": "at 40° to its shortest bond (to C)", "isotope": "14N", "quadrupole_coupling_size_MHz": 4.61, "highest_NQR_line_MHz": 4.29}, "N2": {"Vzz_1e21_V_per_m2": -7.69, "asymmetry": 0.65, "Vzz_axis": "at 86° to the line to its nearest atom, an H", "isotope": "14N", "quadrupole_coupling_size_MHz": 3.8, "highest_NQR_line_MHz": 3.47}, "N3": {"Vzz_1e21_V_per_m2": -9.7, "asymmetry": 0.02, "Vzz_axis": "at 86° to its shortest bond (to C)", "isotope": "14N", "quadrupole_coupling_size_MHz": 4.79, "highest_NQR_line_MHz": 3.62}, "S1": {"Vzz_1e21_V_per_m2": 19.8, "asymmetry": 0.69, "isotope": "33S", "quadrupole_coupling_size_MHz": 33.3, "highest_NQR_line_MHz": 17.9}, "S2": {"Vzz_1e21_V_per_m2": -20.2, "asymmetry": 0.9, "isotope": "33S", "quadrupole_coupling_size_MHz": 34.0, "highest_NQR_line_MHz": 19.1}}}, "structure": {"cell": {"a": 6.749, "b": 8.091, "c": 13.707, "alpha": 89.09, "beta": 84.86, "gamma": 70.16}, "sites": [["C", "2i", 0.0039, 0.2445, 0.086], ["C", "2i", 0.0646, 0.2615, 0.9889], ["C", "2i", 0.0951, 0.1851, 0.2588], ["C", "2i", 0.1382, 0.1741, 0.7399], ["C", "2i", 0.1499, 0.2075, 0.1573], ["C", "2i", 0.184, 0.3234, 0.7886], ["C", "2i", 0.2771, 0.2437, 0.957], ["C", "2i", 0.2646, 0.3679, 0.4689], ["C", "2i", 0.3036, 0.7896, 0.5566], ["C", "2i", 0.3612, 0.1857, 0.1255], ["C", "2i", 0.4239, 0.2037, 0.0289], ["C", "2i", 0.4191, 0.5705, 0.1548], ["C", "2i", 0.4484, 0.7457, 0.1713], ["H", "2i", -0.0159, 0.9133, 0.578], ["H", "2i", 0.04, 0.42, 0.8231], ["H", "2i", 0.0523, 0.7124, 0.0636], ["H", "2i", 0.0209, 0.2242, 0.6868], ["H", "2i", 0.0778, 0.0981, 0.794], ["H", "2i", 0.1593, 0.742, 0.8917], ["H", "2i", 0.1276, 0.443, 0.4309], ["H", "2i", 0.2268, 0.1354, 0.3048], ["H", "2i", 0.2496, 0.3948, 0.7337], ["H", "2i", 0.2821, 0.0846, 0.7009], ["H", "2i", 0.253, 0.2414, 0.4915], ["H", "2i", 0.2774, 0.4422, 0.5322], ["H", "2i", 0.2676, 0.5695, 0.1895], ["H", "2i", 0.3343, 0.8524, 0.1349], ["H", "2i", 0.4777, 0.1551, 0.1789], ["H", "2i", 0.4574, 0.5354, 0.8131], ["H", "2i", 0.4222, 0.7796, 0.2493], ["H", "2i", 0.4262, 0.5408, 0.077], ["H", "2i", 0.4115, 0.8143, 0.9916], ["N", "2i", 0.098, 0.7819, 0.7037], ["N", "2i", 0.1151, 0.8274, 0.6078], ["N", "2i", 0.3375, 0.2613, 0.8611], ["S", "2i", 0.3264, 0.8581, 0.4415], ["S", "2i", 0.4859, 0.3382, 0.3795]], "relaxed_in": "r²SCAN+rVV10", "starting_structure": "a measured one from the Crystallography Open Database"}, "ground_state": {"method": "r²SCAN+rVV10", "program": "dft", "energy_above_hull_meV_per_atom": 178, "magnetic_order": "none"}, "notes_on_the_results": {"notes": ["By Löwdin's projections, N1's p orbital along the axis of Vzz holds 1.55 electrons, and the two across it 1.12 each on average; N2's p orbital along the axis of Vzz holds 1.53 electrons, and the two across it 1.18 each on average; N3's p orbital along the axis of Vzz holds 1.60 electrons, and the two across it 1.16 each on average. These counts move charge from anions to cations, so they compare only between sites with like neighbours, and to about 0.03 electron. In our tests such counts followed large changes of a gradient, but not always those of about 10%.", "Where the asymmetry is near 1, Vzz's sign and axis say little.", "The remaining notes are on the crystal's structure and ground state.", "Its volume ends 7% smaller than in the measured structure from which it began. The calculation leaves out thermal and zero-point expansion."]}, "run_times": {"this_property": ["r²SCAN+rVV10 single point with electric field gradients (74 atoms, 72 k-points): 44 s on 16 vCPUs (Intel Xeon).", "r²SCAN+rVV10 single point (74 atoms, 72 k-points): 60 s on 16 vCPUs (Intel Xeon).", "Together these used 28 vCPU-minutes."]}}